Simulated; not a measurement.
{"formula": "Cs2AgBiBr6", "space_group": "Fm-3m", "property": "the elastic constants, and the bulk, shear and Young's moduli", "method": {"name": "small strains, starting from the crystal as relaxed in LDA", "program": "our DFT code", "run_in": "LDA", "as_run": ["Our DFT code strained the relaxed crystal, in LDA."], "in_general": "The cell is strained slightly along each independent direction, its atoms are relaxed, and the elastic constants are read from the stresses, in the ground state's own method and magnetic order. The moduli are Hill's means for a dense polycrystal at 0 K. They say how a perfect crystal gives at first, and nothing of when it yields or breaks. Our DFT code, VASP or ABINIT gives the forces and stresses, and our own scripts fit the constants to them. Outside our DFT code they also relax the atoms, and they correct VASP's stress for its cutoff."}, "notes": ["Our DFT code strained the relaxed crystal, in LDA."], "structure": {"cell": {"a": 10.997}, "sites": [["Cs", "8c", 0.25, 0.25, 0.25], ["Ag", "4a", 0, 0, 0], ["Bi", "4b", 0.5, 0.5, 0.5], ["Br", "24e", 0.2445, 0, 0]], "relaxed_in": "LDA", "starting_structure": "a calculated one from the Materials Project"}, "values": {"bulk_modulus_in_GPa": 33, "shear_modulus_in_GPa": 11, "Young's_modulus_in_GPa": 30}, "notes_on_the_results": {"notes": ["Elastic constants in GPa (atoms relaxed under strains of about 1%): C₁₁ = 59.1, C₁₂ = 20.0, C₄₄ = 7.7.", "A polycrystal, by Hill's mean: bulk modulus 33.0 GPa, shear modulus 11.3 GPa, Young's modulus 30.4 GPa, Poisson's ratio 0.35."]}, "run_times": {"this_calculation": ["Our DFT code, LDA relaxation in a fixed cell for the elastic constants, 2 runs (10 atoms, 4×4×4 k-mesh): 58 s (4 steps) and 85 s (6 steps) on 4 vCPUs (Intel Xeon)."]}}